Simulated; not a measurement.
{"title": "CF₄ breaking its C–F bond, on bare Si(100), with buckled dimers (p(2×2))", "sort": "an etchant's dissociation", "process": "chemical etching, by neutral molecules or atoms in a vacuum, with no ions, light or solvent", "equation": "the surface + CF₄(g) → CF₃ (on 1 Si) + F (on 1 Si)", "notation": "A star marks an atom that is bound to the rest of the solid, a dot a dangling bond, and (g) one molecule or atom in the gas.", "surface": "bare Si(100), with buckled dimers (p(2×2)).", "molecules": ["CF₄, carbon tetrafluoride"], "series": [{"series": "A molecule breaks one of its bonds on a bare surface (the surface: bare Si(100), with buckled dimers (p(2×2)))", "what_changes": "the etchant", "here": "CF₄"}, {"series": "A molecule breaks one of its bonds on a bare surface (the etchant: CF₄)", "what_changes": "the surface and its site", "here": "bare Si(100), with buckled dimers (p(2×2))"}], "method": {"slab": "The slab was cut from the bulk crystal, with 7 atomic layers and an H-capped back. The lowest 2 layers and their H are held. For this record DFT relaxed all but the 32 held atoms of the slab's 72 (Si₅₆H₁₆), in a periodic cell of 10.87 by 10.87 Å at 90° (1.18 nm²) that is 27.5 Å high.", "dft": "Plane-wave PAW DFT, with a cutoff of 570 eV (around which the plane waves fade out), a 2×2 mesh of k-points shifted from Γ by 0.5 and 0.5 of a step, Gaussian smearing of 0.01 eV and a dipole correction. Each gas is one molecule in a box, at the same cutoff. Structures were converged on r²SCAN+rVV10's own forces, to 0.03 eV/Å unless a doubt says otherwise, by our optimiser, in which a learned potential only chooses the next point. Each energy is then a single point with a search for lower electronic states, magnetic ones included. The values in HSE06-D3(BJ), rev-vdW-DF2 and RPBE are such single points on r²SCAN+rVV10's structures, and not those methods' own minima or saddles. RPBE has no dispersion term, so can put a state that dispersion binds, as it does a large adsorbed molecule, far too high.", "search": "Paths were searched with the potential PET-MAD (PET-MAD-S 1.6, learned from r²SCAN without spin), with D3(BJ) added. From 8 choices of reacting atoms it relaxed 112 poses with the bonds half made, tried to climb from 16 of them to saddles, and drove the bonds from 10 other starts, and found 14 paths, repeats included. The choices were of these sorts: with only F drawn to Si; with F drawn to Si and C to Si. 6 of the lowest paths were then tried in DFT. The record gives one that runs downhill from the gas if there is one, and otherwise the lowest, preferring those without side reactions. Each saddle has a negative curvature in DFT, and was followed down on both sides. A lower path, or another reaction altogether, may exist. Any barrier between the gas and the path's start wasn't searched for in DFT. Beside those counts, a second search from 40 new starts, with another learned potential, offered DFT no further path. The lowest product was sought from poses of the whole gas, and then by 438 relaxations in another learned potential, with the fragments set down at random sites or as in like cases' products. DFT relaxed 4 of the forms that those searches gave. The times that are listed leave out those searches' runs on the potentials.", "zero_point_terms": "They are harmonic, from the vibrations of 10 atoms at and around the reacting bonds, with all the others held.", "warnings": "The optimiser's points go through the program's interface for dynamics, which can warn of a trajectory's energy whenever the search jumps to an unrelated structure. A real change of electronic state at a given structure shows against its single point, and is then listed as a doubt."}, "known_errors": ["This sort of step hasn't been checked against measurements. Where 17 saddles from the same search were set against experiments, mostly for small molecules on silicon and metals, r²SCAN+rVV10's energy from the gas was off by 0.38 eV on average (70% of their mean size), and too low in 16.", "In a random 44 steps with a whole barrier, a harder search from another seed moved that by a mean 0.04 eV (3%), and lowered no highest saddle by over 0.05 eV, but in two it found only a barrier 0.3 or 0.5 eV (5 or 48%) higher. Of eight with a partial or stray path, it lowered one by 1.05 eV (75% of those barriers' mean). Of 11 with no barrier, it gave a saddle in one. ", "Energies are electronic ones, extrapolated to no smearing, with no zero-point, thermal or entropy terms and no spin–orbit coupling. They hold for this slab and coverage, and the slab's size wasn't varied for this case.", "The usual search tries only some starts, at nearby pairs of sites, so for a dissociation it can miss a much easier route, such as an attack from another side or by a farther atom."], "doubts": ["The p(2×2) buckling stands in for the real face's closely related c(4×2).", "Some of these results are doubtful; see the notes after them."], "reacting_bonds": {"mechanism_searched": "One C–F bond parts. The halves were drawn towards open atoms of the surface, but are free to end anywhere, or to part further.", "site_and_mechanism": "with only F drawn to Si", "bonds_to_break": ["F74–C73"], "pairs_that_the_search_drew_together": ["Si49–F74"]}, "outcome": "One saddle was found on the path. The lowest product found with no other bond of the gas parted is another form of CF₃ (on 1 Si) + F (on 1 Si).", "values": [{"quantity": "barrier", "definition": "The energy of the saddle less that of the path's start.", "eV": {"r²SCAN+rVV10": 1.09, "HSE06-D3(BJ)": 1.48, "rev-vdW-DF2": 1.04, "RPBE": 1.21}, "agreement": "The slab's 3 methods with dispersion span 0.44 eV, or 40% of r²SCAN+rVV10's value.", "zero_point_term_to_add_eV": {"r²SCAN+rVV10": -0.05}}, {"quantity": "saddle's energy from the gas", "definition": "The energy of the saddle less that of the reactants apart. It's negative where the saddle lies below the gas's level.", "eV": {"r²SCAN+rVV10": 0.89, "HSE06-D3(BJ)": 1.32, "rev-vdW-DF2": 0.88, "RPBE": 1.36}, "agreement": "The slab's 3 methods with dispersion agree on the sign, and span 0.44 eV, or 49% of r²SCAN+rVV10's value. RPBE, without dispersion, has the same sign as r²SCAN+rVV10.", "zero_point_term_to_add_eV": {"r²SCAN+rVV10": -0.04}}, {"quantity": "reverse barrier", "definition": "The energy of the saddle less that of the path's end.", "eV": {"r²SCAN+rVV10": 3.94, "HSE06-D3(BJ)": 4.11, "rev-vdW-DF2": 3.56, "RPBE": 3.6}, "agreement": "The slab's 3 methods with dispersion span 0.55 eV, or 14% of r²SCAN+rVV10's value.", "zero_point_term_to_add_eV": {"r²SCAN+rVV10": -0.04}}, {"quantity": "largest rise", "definition": "Each method's own largest rise from one state to a later one, between the reactants and the products, among the states that it calculated. In r²SCAN+rVV10 it's from the path's start to the saddle.", "eV": {"r²SCAN+rVV10": 1.09, "HSE06-D3(BJ)": 1.48, "rev-vdW-DF2": 1.04, "RPBE": 1.36}, "agreement": "The slab's 3 methods with dispersion span 0.44 eV, or 40% of r²SCAN+rVV10's value.", "zero_point_term_to_add_eV": {"r²SCAN+rVV10": -0.05}}, {"quantity": "adsorption energy", "definition": "The energy of the path's start less that of the reactants apart. It's negative where the gas binds, before it reacts. Only places near the reacting sites were searched.", "eV": {"r²SCAN+rVV10": -0.2, "HSE06-D3(BJ)": -0.16, "rev-vdW-DF2": -0.16, "RPBE": 0.15}, "agreement": "The slab's 3 methods with dispersion agree on the sign, and span 0.04 eV, or 20% of r²SCAN+rVV10's value. RPBE, without dispersion, has the opposite sign to r²SCAN+rVV10.", "zero_point_term_to_add_eV": {"r²SCAN+rVV10": 0.01}}, {"quantity": "reaction energy", "definition": "The energy of the path's end less that of the reactants apart. It's negative where the step releases energy. The product is the minimum in which this path ends, and may not be the lowest.", "eV": {"r²SCAN+rVV10": -3.05, "HSE06-D3(BJ)": -2.78, "rev-vdW-DF2": -2.69, "RPBE": -2.24}, "agreement": "The slab's 3 methods with dispersion agree on the sign, and span 0.36 eV, or 12% of r²SCAN+rVV10's value. RPBE, without dispersion, has the same sign as r²SCAN+rVV10.", "zero_point_term_to_add_eV": {"r²SCAN+rVV10": 0.0}}, {"quantity": "reaction energy to the lowest product found", "definition": "The energy of the same bond's splitting, to the lowest product of a separate search over sites and conformers, which a learned potential proposed and DFT relaxed. No path to that product was calculated. This case's series take this value. In it C73 is bonded to F75, F77, F76 and Si52; F74 is bonded to Si49.", "eV": {"r²SCAN+rVV10": -3.13, "HSE06-D3(BJ)": -2.93, "rev-vdW-DF2": -2.96, "RPBE": -2.52}, "agreement": "The slab's 3 methods with dispersion agree on the sign, and span 0.20 eV, or 6% of r²SCAN+rVV10's value. RPBE, without dispersion, has the same sign as r²SCAN+rVV10."}], "rate_constants": {"about": "log₁₀ of rates in s⁻¹ over one saddle at one site, by harmonic transition-state theory. Each takes its method's energies, and r²SCAN+rVV10's quantum vibrations of the atoms that the zero-point terms cover, with those under 50 cm⁻¹ raised to that. The spread is that of the methods with dispersion. It isn't the whole error, since tunnelling, other paths, anharmonic motion and the other atoms' entropy are left out. None is given where a barrier is too low for the theory, or from a molecule that the method binds by under 3kT. They haven't been checked against measurements, and aren't rates of growth or etching.", "tables": [{"of": "From the gas over the saddle. It's for a free site and an ideal gas at 1 Torr, and holds while adsorbed molecules mostly desorb again. None is given where they would mostly fill the site.", "rates": [{"celsius": 25, "log10_per_second": {"r²SCAN+rVV10": -12.6, "HSE06-D3(BJ)": -20.0, "rev-vdW-DF2": -12.4, "RPBE": -20.6}, "spread_in_decades": 7.6}, {"celsius": 250, "log10_per_second": {"r²SCAN+rVV10": -5.9, "HSE06-D3(BJ)": -10.1, "rev-vdW-DF2": -5.8, "RPBE": -10.4}, "spread_in_decades": 4.3}, {"celsius": 600, "log10_per_second": {"r²SCAN+rVV10": -2.1, "HSE06-D3(BJ)": -4.6, "rev-vdW-DF2": -2.0, "RPBE": -4.8}, "spread_in_decades": 2.6}]}, {"of": "From the path's start over the saddle. The molecule can desorb instead, so this doesn't rank gases by how readily they react.", "rates": [{"celsius": 25, "log10_per_second": {"r²SCAN+rVV10": -5.6, "HSE06-D3(BJ)": -12.2, "rev-vdW-DF2": -4.8, "RPBE": null}, "spread_in_decades": 7.4}, {"celsius": 250, "log10_per_second": {"r²SCAN+rVV10": 2.1, "HSE06-D3(BJ)": -1.7, "rev-vdW-DF2": 2.6, "RPBE": null}, "spread_in_decades": 4.3}]}, {"of": "Backwards from the path's end over the saddle.", "rates": [{"celsius": 25, "log10_per_second": {"r²SCAN+rVV10": -52.9, "HSE06-D3(BJ)": -55.8, "rev-vdW-DF2": -46.6, "RPBE": -47.2}, "spread_in_decades": 9.2}, {"celsius": 250, "log10_per_second": {"r²SCAN+rVV10": -24.3, "HSE06-D3(BJ)": -25.9, "rev-vdW-DF2": -20.7, "RPBE": -21.1}, "spread_in_decades": 5.2}, {"celsius": 600, "log10_per_second": {"r²SCAN+rVV10": -9.1, "HSE06-D3(BJ)": -10.1, "rev-vdW-DF2": -6.9, "RPBE": -7.1}, "spread_in_decades": 3.2}]}]}, "notes": ["HSE06-D3(BJ)'s values are less sure, since the program warned of the surface before the step, the path's start, the saddle and the path's end (dispersion reference change)."], "states": {"about": "All of these are r²SCAN+rVV10's, unless a key names another method. An atom's number is its place in the cell, and a bonded neighbour is any atom within about 1.3 times the sum of the covalent radii, which at a saddle can be a mere contact. Energies count from the surface before the step, with any arriving gas far away. An imaginary wavenumber is from DFT's curvature along a direction that the optimiser's model gave, so its size is a lower limit. Stiff vibrations are the harmonic ones above 1300 cm⁻¹, of the atoms around the reacting bonds alone. Bader's charges are left out where their basins were doubtful, and on a slab with covalent bonds between like atoms, where their signs can mislead. Löwdin's are on another scale, and are too positive by the electrons that their orbitals miss, as their mean shows. Atoms' moments are Hirshfeld's. A slab's gap and edges are those of the whole thin slab at its k-points, surface states and underside included, so they aren't the material's own. Those points omit Γ, so they can overstate even the slab's gap, and serve only to compare states. Where a molecule has no bound empty level, its LUMO is a state of its box. The dipole is the whole cell's, and is positive where its positive end is on top.", "in_order": [{"state": "the surface before the step", "is": "a minimum", "bonded_neighbours_Å": {"Si49": "Si41 2.33, Si48 2.33, Si52 2.34"}, "loewdin_charges_e": {"Si49": 0.24, "mean of all atoms": 0.04}, "gap_eV": {"r²SCAN+rVV10": 0.45, "HSE06-D3(BJ)": 0.81}, "band_edges_from_the_vacuum_eV": {"r²SCAN+rVV10": {"highest_filled": -5.35, "lowest_empty": -4.9}, "HSE06-D3(BJ)": {"highest_filled": -5.51, "lowest_empty": -4.7}}, "dipole_e_Å": -0.23}, {"state": "the arriving gas", "is": "a molecule of CF₄", "lengths_Å": {"F74–C73": 1.32}, "bonded_neighbours_Å": {"C73": "F75 1.32, F74 1.32, F77 1.32, F76 1.32", "F74": "C73 1.32"}, "loewdin_charges_e": {"C73": 1.2, "F74": -0.23, "mean of all atoms": 0.06}, "homo_lumo_gap_eV": {"r²SCAN+rVV10": 10.81, "HSE06-D3(BJ)": 11.9}}, {"state": "the path's start", "is": "a minimum", "energy_eV": -0.2, "lengths_Å": {"F74–C73": 1.33, "Si49–F74": 3.24}, "bonded_neighbours_Å": {"Si49": "Si48 2.33, Si41 2.33, Si52 2.34", "C73": "F77 1.32, F76 1.32, F75 1.33, F74 1.33", "F74": "C73 1.33"}, "loewdin_charges_e": {"Si49": 0.24, "C73": 1.18, "F74": -0.22, "mean of all atoms": 0.04}, "gap_eV": {"r²SCAN+rVV10": 0.45, "HSE06-D3(BJ)": 0.8}, "dipole_e_Å": -0.17}, {"state": "the saddle", "is": "a saddle", "energy_eV": 0.89, "lengths_Å": {"F74–C73": 1.87, "Si49–F74": 1.76}, "imaginary_wavenumber_per_cm": 518, "stiff_vibrations_per_cm": [1397, 1399], "bonded_neighbours_Å": {"Si49": "F74 1.76, Si48 2.36, Si41 2.36, Si52 2.36", "C73": "F76 1.28, F75 1.28, F77 1.28", "F74": "Si49 1.76"}, "loewdin_charges_e": {"Si49": 0.5, "C73": 1.06, "F74": -0.39, "mean of all atoms": 0.04}, "moments_muB": {"cell": 0.0, "C73": 0.2, "Si52": -0.18}, "gap_eV": {"r²SCAN+rVV10": 0.09, "HSE06-D3(BJ)": 0.27}, "dipole_e_Å": 0.18}, {"state": "the path's end", "is": "a minimum", "energy_eV": -3.05, "lengths_Å": {"F74–C73": 3.96, "Si49–F74": 1.61}, "bonded_neighbours_Å": {"Si49": "F74 1.61, Si48 2.35, Si41 2.35, Si52 2.40", "C73": "F76 1.35, F77 1.35, F75 1.36, Si50 1.94", "F74": "Si49 1.61"}, "loewdin_charges_e": {"Si49": 0.71, "C73": 0.7, "F74": -0.47, "mean of all atoms": 0.04}, "moments_muB": {"cell": 0.0, "Si52": -0.55, "Si53": 0.55}, "gap_eV": {"r²SCAN+rVV10": 0.6, "HSE06-D3(BJ)": 0.94}, "dipole_e_Å": -0.47, "other_bonds_since_the_reactants": "Si50–C73 formed"}]}, "structures": {"about": "Positions in Å of the reacting groups and the atoms that hold them, with the vacuum along +z. The minima and saddles are r²SCAN+rVV10's. The slab is periodic in its plane, so two bonded atoms may be printed a cell apart.", "the path's start": "Si41 4.23 6.79 13.76; Si48 1.36 3.93 13.76; Si49 3.43 4.72 14.49; Si50 5.88 7.70 15.22; Si52 5.00 3.15 15.22; C73 1.89 6.31 17.55; F74 2.83 5.38 17.61; F75 2.37 7.36 16.89; F76 0.84 5.83 16.91; F77 1.55 6.68 18.77", "the saddle": "Si41 4.22 6.75 13.77; Si48 1.40 3.94 13.77; Si49 3.34 4.81 14.79; Si50 5.86 7.71 15.21; Si52 5.00 3.15 15.10; C73 1.81 6.35 17.25; F74 3.02 5.14 16.50; F75 2.21 7.49 16.81; F76 0.67 5.95 16.82; F77 2.01 6.16 18.51", "the path's end": "Si41 4.13 6.73 13.73; Si48 1.40 3.95 13.76; Si49 3.19 4.93 14.93; Si50 5.98 7.61 14.87; Si52 4.91 3.26 14.90; C73 5.48 8.24 16.64; F74 2.79 5.33 16.43; F75 4.51 9.19 16.56; F76 5.00 7.26 17.43; F77 6.52 8.81 17.30"}, "notes_on_the_results": {"doubts": ["The program warned of the lowest product in HSE06-D3(BJ) (dispersion reference change).", "Another proposed path, which might be lower, came to nothing in DFT. It reacted in another way first."]}, "run_times": ["search for the step's paths with the learned potential PET-MAD and D3(BJ) (77 atoms): 1,347 s on 16 vCPUs (AMD EPYC).", "starts for a second search with the learned potential PET-MAD and D3(BJ) (77 atoms): 179 s on 8 vCPUs (Intel Xeon).", "searches for saddles and their ends with a learned potential, and not DFT (77 atoms): 108 s on one shared H100.", "r²SCAN+rVV10 relaxation, with the learned potential PET-MAD choosing the steps, 9 runs (72 to 77 atoms): 49 to 3,250 s each on 16 vCPUs (AMD EPYC, AMD EPYC 9755, Intel Xeon, Intel Xeon 6975P-C, Intel Xeon Platinum 8488C).", "r²SCAN+rVV10 single point, with a search for lower electronic states, 15 runs (72 to 77 atoms): 119 to 3,090 s each on 16 vCPUs (AMD EPYC, AMD EPYC 9755, Intel Xeon).", "r²SCAN+rVV10 relaxation of a molecule in the DFT code, with the learned potential PET-MAD choosing the steps (5 atoms): 15 s on 8 vCPUs (AMD EPYC).", "r²SCAN+rVV10 single point of a molecule in the DFT code, with a search for lower electronic states (5 atoms): 16 s on 8 vCPUs (AMD EPYC).", "r²SCAN+rVV10 search for saddles and their ends in the DFT code, with the learned potential PET-MAD choosing the steps, 2 runs (77 atoms): 3,103 to 8,714 s each on 16 vCPUs (AMD EPYC, AMD EPYC 9755).", "rev-vdW-DF2 single point, with a search for lower electronic states, 2 runs (72 to 77 atoms): 76 to 143 s each on 16 vCPUs (AMD EPYC 9755, Intel Xeon).", "RPBE single point, with a search for lower electronic states, 2 runs (72 to 77 atoms): 83 to 108 s each on 16 vCPUs (AMD EPYC 9755, Intel Xeon).", "HSE06-D3(BJ) single point, with a search for lower electronic states (77 atoms): 21 s on one H100.", "rev-vdW-DF2 single point of a molecule in the DFT code, with a search for lower electronic states (5 atoms): 10 s on 8 vCPUs (AMD EPYC).", "RPBE single point of a molecule in the DFT code, with a search for lower electronic states (5 atoms): 5 s on 8 vCPUs (AMD EPYC).", "HSE06-D3(BJ) single point of a molecule in the DFT code, with a search for lower electronic states (5 atoms): 13 s on 8 vCPUs (AMD EPYC).", "HSE06-D3(BJ) single point, with a search for lower electronic states (72 atoms): 764 s on 16 vCPUs (Intel Xeon).", "rev-vdW-DF2 single points on 3 structures in the DFT code, with a search for lower electronic states (77 atoms): 284 s on 16 vCPUs (AMD EPYC).", "RPBE single points on 3 structures in the DFT code, with a search for lower electronic states (77 atoms): 297 s on 16 vCPUs (AMD EPYC).", "HSE06-D3(BJ) single points on 3 structures in the DFT code, with a search for lower electronic states (77 atoms): 73 s on one H100.", "r²SCAN+rVV10 force constants by finite differences in the DFT code, 4 runs (72 to 77 atoms): 400 to 5,202 s each on 16 vCPUs (AMD EPYC 9755).", "r²SCAN+rVV10 force constants by finite differences in the DFT code (5 atoms): 65 s on 8 vCPUs (AMD EPYC)."]}